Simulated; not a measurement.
{"formula": "Cs2NaAs", "space_group": "P6_3/mmc", "property": "refractive index and optical absorption", "method": {"name": "r²SCAN+rVV10 by independent particles, moved to HSE06's gap, without excitons, local fields, phonons or spin–orbit coupling", "program": "dft", "known_error": "In our tests on 54 crystals with direct gaps over 1.2 eV, it missed the refractive index measured below the gap by 3% on average, while Abbe numbers were about a quarter too high, and absorption near the edge was often only half the measured."}, "caution": "The crystal's structure or ground state is in some doubt; see the notes after the results.", "structure": {"cell": {"a": 5.436, "c": 12.195}, "sites": [["Cs", "4f", "1/3", "2/3", 0.5898], ["Na", "2b", 0, 0, 0.25], ["As", "2c", "1/3", "2/3", 0.25]], "relaxed_in": "r²SCAN+rVV10", "starting_structure": "a calculated one, made by putting other elements into a structure from the Materials Project or the Crystallography Open Database and relaxing it with the learned potential PET-OMat"}, "values": {"refractive_index_at_long_wavelengths": 2.64, "electronic_permittivity": 6.99, "refractive_index_at_589_nm": 3.39, "refractive_index_at_589_nm_by_polarisation": {"across c": 3.39, "along c": 3.42}, "birefringence_at_long_wavelengths": 0.078, "birefringence_at_589_nm": 0.028, "abbe_number": null, "onset_of_direct_absorption_at_1_per_μm_eV": 1.28, "onset_above_band_gap_eV": 0.32, "onset_of_direct_absorption_at_10_per_μm_eV": 1.87, "direct_absorption_at_589_nm_per_μm": 34, "efficiency_of_an_ideal_solar_cell_0.5_μm_thick_by_direct_absorption_percent": 22.4}, "ground_state": {"method": "r²SCAN+rVV10", "program": "dft", "energy_above_hull_meV_per_atom": 0, "magnetic_order": "none"}, "notes_on_the_results": {"notes": ["Every transition is moved up by 0.25 eV, which makes the least direct gap 1.00 eV, as in HSE06. The band gap in HSE06 is 0.96 eV, and without phonons nothing is absorbed between the two.", "The transition across r²SCAN+rVV10's least direct gap, at Γ, is forbidden or nearly so: its Kane energy 2|p|²/m is under 0.01 eV. The first transition at that point whose mean Kane energy is 1 eV or more lies 0.25 eV higher.", "Some polarisation reaches 1 per μm at 1.27 eV, and at 1.37 eV all of them do, a spread of 0.10 eV. By axis, it is first reached at 1.27 eV across c and 1.37 eV along c.", "Up to 8 eV, the mean ε₂, smoothed by 0.1 eV, has peaks of 11 at 2.2 eV, 7.9 at 3.7 eV and 2.2 at 7.3 eV.", "Light of 589 nm lies above the direct gap, so the index there is the real part of a complex one, which we haven't tested and which can change fast with the wavelength. The mean index doesn't rise from 656 nm to 486, where it is 4.11 and 1.63, so it has no Abbe number.", "Sunlight (AM1.5G) offers 50.4 mA/cm² above the band gap of 0.96 eV, of which a film 500 nm thick on a mirror, with no reflection at its front, absorbs 36.6. With only the radiative loss of a perfect absorber with that gap, a film's efficiency would be 22.4%.", "The onsets share the error of HSE06's gap. In our tests on 27 semiconductors to which it gave under 1 eV, HSE06 missed the measured gap by 0.2 eV on average.", "The remaining notes are on the crystal's structure and ground state.", "The crystal's relaxation moved far from the starting structure.", "At its size, the gap in r²SCAN+rVV10 is typically 20 to 40% too narrow, by our tests, and can be under half the real one."]}, "run_times": {"this_property": ["HSE06 single point with band energies (8 atoms, 75 k-points, bands at 6 k-points): 23 s on 16 vCPUs (Intel Xeon).", "r²SCAN+rVV10 single point with independent-particle optics (8 atoms, 147 k-points, 95 bands, k·p interpolation between the k-points): 39 s on 4 vCPUs (Intel Xeon).", "r²SCAN+rVV10 single point with independent-particle optics (8 atoms, 147 k-points, 1 k-point for the optics, 15 empty bands): 21 s on 4 vCPUs (Intel Xeon).", "Together these used 10 vCPU-minutes."]}}